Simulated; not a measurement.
{"formula": "CaCuO2", "space_group": "P4/mmm", "property": "magnetic ground state among collinear orders", "method": {"name": "r²SCAN+U (U = 3 eV on Cu)", "program": "dft", "known_error": "It can choose the wrong order, or give one to a crystal that really has none, and on three antiferromagnets of divalent Cu in our tests, r²SCAN with a U made the strongest coupling 1.3 to 1.9 times the measured one. Its competing phases and elements may have used one too. Put on one zero, their energies agreed within 0.13 meV per atom in nine of ten, but about one magnetic run in fifty ended in another state."}, "notes": ["The moments are spins alone, and a site's is that within a sphere whose radius is about 0.4 of its atom's shortest bond.", "In our tests on ten oxides and oxychlorides of divalent Cu, the gap in r²SCAN with a U missed measured ones by 0.4 eV on average, and was from 1.0 too narrow to 0.4 too wide."], "caution": "Some of these results are doubtful; see the notes after them.", "values": {"magnetic_order": "antiferromagnetic", "kind_of_order_is_decided_in_this_method": true, "net_moment_μB_per_formula_unit": 0.0, "site_moments_μB": {"Cu": [0.55, -0.55]}, "list_of_orders": [{"order": "the ground state's order (spins opposed in all of the Cu–Cu pairs at 3.15 Å and all at 3.85 Å)", "energy_meV_per_magnetic_atom": -154}, {"order": "spins opposed in half of the Cu–Cu pairs at 3.15 Å and all at 3.85 Å", "energy_meV_per_magnetic_atom": -152}, {"order": "spins opposed in none of the Cu–Cu pairs at 3.15 Å and all at 3.85 Å", "energy_meV_per_magnetic_atom": -150}, {"order": "spins opposed in all of the Cu–Cu pairs at 3.15 Å and half at 3.85 Å", "energy_meV_per_magnetic_atom": -79}, {"order": "parallel spins (0.4 μB on Cu)", "energy_meV_per_magnetic_atom": 0}]}, "structure": {"cell": {"a": 3.848, "c": 3.155}, "sites": [["Ca", "1a", 0, 0, 0], ["Cu", "1d", 0.5, 0.5, 0.5], ["O", "2e", 0, 0.5, 0.5]], "relaxed_in": "r²SCAN+U (U = 3 eV on Cu)", "starting_structure": "a guess, made by putting other elements into another crystal's structure, and relaxing or resizing it with learned potentials"}, "measured": ["The measured magnetic order is antiferromagnetic (quoted by Martinelli et al., arXiv:2110.06666, 2021).", "A real order can be non-collinear, or repeat over a longer distance than any of the few arrangements that are calculated."], "ground_state": {"method": "r²SCAN+U", "program": "dft", "energy_above_hull_meV_per_atom": 13}, "notes_on_the_results": {"notes": ["By their coarse meshes of k-points, the list's energies can be several meV off.", "The crystal's relaxation began in space group Cmme with 8 atoms in the primitive cell, and ended within 0.03 Å of the higher symmetry of space group P4/mmm.", "Spins are opposed in all of the Cu–Cu pairs at 3.16 Å and in all at 3.85 Å. The spins form alternating (111) layers, 2.1 Å apart. The pairs that O bridges at over 140° are Cu–O–Cu at 3.85 Å (180°), all opposed.", "This is the lowest state found from 11 collinear starts. The list's distances and energies, per Cu, are from rougher runs with fewer k-points, on the structure relaxed from parallel spins. With the two compared states relaxed and with the full k-points, this state lies 146 meV per Cu below parallel spins. The list leaves out further states, from −78 up. In the list, the state at 0 is a metal.", "The electrons with a U may settle in several states, and this is the lowest that a search found in this cell."]}}